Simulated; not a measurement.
{"step": "acac* → CH3C(O)CHC(CH2)O* + H*", "abbreviations": {"acac": "acetylacetonate, C5H7O2"}, "face": "θ-CuAl₂(001)", "about": "Part of a network of reactions for the thermal atomic layer deposition of CuAl2 on itself. The slab was cut from the crystal at rev-vdW-DF2's lattice (a = 6.044, c = 4.870 Å), and is 7.1 Å thick, with its lowest 55% of atoms held and Al outermost. In rev-vdW-DF2 it had the lowest surface energy of 29 endings of 9 low-index faces that aren't polar, each in its smallest cell, at chemical potentials midway between those of the film's equilibria with its two neighbouring solids. In rev-vdW-DF2's tests of this slab with Cl, CO and an adatom, a finer k-mesh than the energies' moved an energy of adsorption by up to 0.07 eV (5.8%), a wider cell (where the site was the same) by 0.02 eV (1.8%), and more held layers by 0.10 eV (8.0%), where the percentages are of those energies' mean size. The film is taken to be this form of the crystal, though it may grow in another, or be amorphous.", "method": "Plane-wave PAW DFT in our DFT code. rev-vdW-DF2 made the structures and vibrations, from starts that learned potentials proposed, and r²SCAN+rVV10, optB88-vdW and RPBE are single points on those structures. optB88-vdW is close kin to rev-vdW-DF2, so their agreement shows little, and RPBE has no dispersion, so it binds large fragments too weakly. A star marks what is adsorbed. Each fragment is alone in its cell on a clean face, where a film that grows is crowded and rough. Energies are electronic, with no zero-point energy unless they say so. The slab is Al64Cu24, with its lowest 48 atoms held, in a cell of 1.46 nm² by 25 Å, with a dipole correction. Its k-mesh is 3×3 for structures and 3×3 for energies, which are extrapolated from a Gaussian smearing of 0.2 eV. Each energy had a search for lower electronic states. rev-vdW-DF2's also tested for a magnet, and the other methods have spin only where it found one. Wavenumbers are with the slab held still, so by the reduced mass the stretch of a bond to one of its atoms is too low, by up to about half where that atom is much the lighter. Reactants and products are each at their lowest found, and apart, from runs that aren't among those timed here. Atoms count as bonded within 1.22 times the sum of their covalent radii plus 0.1 Å, and hollows of different stacking aren't told apart.", "search": "The learned potential PET-MAD began 18 scans and 40 guesses with the bonds half made, and refined the lowest, which it also tried at 24 other places. Another learned potential climbed from 32 copies of the lowest tops. DFT tried 2 of the lowest paths, and a lower one may exist. Moves between sites and conformers are taken to be faster than the step. One calculator jumped between all these structures, which is the likely cause of any warning on its trajectory's energy.", "known_errors": ["Against 15 barriers of small molecules on Ru, Rh, Ir and NiAl, derived from measurements (three are those of functionals that match molecular beams, one of them RPBE), the mean absolute error was 0.41 eV (46% of the mean size) in rev-vdW-DF2, 0.50 (55%) in r²SCAN+rVV10, 0.35 (39%) in optB88-vdW and 0.16 (18%) in RPBE. On average rev-vdW-DF2 put the 7 from the gas 0.56 eV (77%) too low, the 5 splittings on the surface 0.29 eV (31%) too low and the 3 recombinations 0.28 eV (22%) too high. In rev-vdW-DF2, 29 differences between them of over 0.2 eV (0.87 on average) were 58% off, and 86% had the right sign. So rev-vdW-DF2 missed our pass mark (0.2 eV and 25%, with differences under 50% off and 85% right in sign). RPBE met it. Trends between faces are barely tested. No measured case had a halogen, a precursor or a large ligand, or was on Mo or a silicide.", "A random 162 steps were searched again on PET-MAD alone, about three times as hard and from another seed. In rev-vdW-DF2 its top was over 0.1 eV lower (about 14% of a typical barrier) in 24, and that much higher in 11. Only 10 of the lower ones were converged saddles that lead to the products, and those were at most 0.5 eV lower.", "As a test of the program alone, VASP made r²SCAN+rVV10 single points on the same structures for 1099 steps of smaller fragments without spin. Its barriers differed from our DFT code's by a mean 0.004 eV (0.6% of their mean size), and by at most 0.03."], "outcome": "The top is a saddle that was converged on DFT's forces, with a negative curvature along its mode. DFT relaxations from its two sides gave the structures before and after it. Those could stop at 0.05 eV/Å, so either may be a shelf and no true minimum.", "top_above_the_reactants_eV": {"rev-vdW-DF2": 1.12, "r²SCAN+rVV10": 1.3, "optB88-vdW": 1.08, "RPBE": 1.22, "range": "0.22 eV, 19% of their mean size (0.22 eV without RPBE)"}, "reaction_energy_eV": {"rev-vdW-DF2": -0.05, "r²SCAN+rVV10": 0.03, "optB88-vdW": -0.07, "RPBE": 0.06, "range": "0.13 eV, of values near zero (0.10 eV without RPBE)", "signs": "differ, but only by RPBE's"}, "rates": {"about": "By transition-state theory, at kT/h over the highest in free energy of the top and the two sides, with no tunnelling, diffusion or count of equivalent paths. Where two fragments meet, a constant is per site, and is to be multiplied by both coverages. The adsorbate's atoms vibrate harmonically on a rigid slab, with imaginary modes and those under 50 cm⁻¹ raised to that, which understates the entropy of what is loosely bound.", "°C": [200, 300, 400], "forward": {"rev-vdW-DF2_zero_point_change_to_the_top_eV": -0.2, "rev-vdW-DF2_prefactor_over_the_top_at_300_°C_per_s": "1.6e+12", "log10_rate_constant_per_s": {"rev-vdW-DF2": [2.3, 4.1, 5.3], "r²SCAN+rVV10": [0.5, 2.5, 4.0], "optB88-vdW": [2.8, 4.5, 5.7], "RPBE": [1.3, 3.3, 4.6], "range": [2.3, 2.0, 1.7], "range_without_RPBE": [2.3, 2.0, 1.7]}}, "backward": {"rev-vdW-DF2_zero_point_change_to_the_top_eV": -0.05, "rev-vdW-DF2_prefactor_over_the_top_at_300_°C_per_s": "8.7e+12", "log10_rate_constant_per_s": {"rev-vdW-DF2": [1.0, 3.1, 4.6], "r²SCAN+rVV10": [0.0, 2.3, 3.9], "optB88-vdW": [1.2, 3.3, 4.7], "RPBE": [1.1, 3.2, 4.7], "range": [1.2, 1.0, 0.8], "range_without_RPBE": [1.2, 1.0, 0.8]}}}, "in_rev-vdW-DF2": {"apart": {"acac*": "C to 1 Al (×2); O to 2 Al; O to 1 Al", "CH3C(O)CHC(CH2)O*": "C to 1 Al (×2); O to 1 Al; C to 2 Al; O to 2 Al", "H*": "H to 1 Al"}, "along_the_path": {"before": {"eV_against_the_top_on_the_structures_mesh": -1.12, "parting_C10–H12_Å": 1.1, "bonded": "C to 1 Al (×2); O to 2 Al; O to 1 Al"}, "top": {"eV_against_the_top_on_the_structures_mesh": 0.0, "parting_C10–H12_Å": 1.75, "bonded": "C to 1 Al (×2); O to 2 Al; H to 1 Al; O to 1 Al"}, "after": {"eV_against_the_top_on_the_structures_mesh": -0.36, "parting_C10–H12_Å": 3.24, "bonded": "C to 1 Al (×2); O to 2 Al; H to 1 Al; O to 1 Al"}}, "at_the_top": {"bonds_to_the_slab_Å": {"C5–Al(s)": [2.04], "O6–Al(s)": [1.86, 1.89], "C7–Al(s)": [2.13], "H12–Al(s)": [1.75], "O14–Al(s)": [1.82]}, "own_bonds_Å": {"C1–C5": 1.52, "C5–O6": 1.5, "C5–C7": 1.54, "C7–C9": 1.47, "C9–C10": 1.39, "C9–O14": 1.34}, "bader_charge_e": -3.31, "bader_charges_e": {"C1": 0.03, "C5": -0.18, "O6": -1.43, "C7": -0.53, "C9": 0.6, "C10": -0.07, "O14": -1.33}, "work_function_eV": {"clean": 4.06, "with_it": 4.02}, "largest_move_of_a_slab_atom_Å": 0.81, "wavenumbers_cm-1": "772i 131 145 151 184 214 261 267 288 322 336 453 469 515 553 573 644 705 724 749 808 829 921 937 983 992 1039 1077 1099 1223 1281 1348 1362 1424 1431 1481 2905 2954 2967 2998 3059 3154", "structure_Å": "C1 0.00 0.00 3.15; H2 -0.96 0.13 3.68; H3 0.42 1.00 2.98; H4 0.69 -0.56 3.81; C5 -0.22 -0.74 1.84; O6 1.12 -0.84 1.17; C7 -0.79 -2.15 2.05; H8 -1.71 -2.06 2.65; C9 0.08 -3.21 2.60; C10 -0.42 -4.28 3.34; H11 -1.40 -4.21 3.81; H12 -0.88 -5.32 2.01; H13 0.28 -5.02 3.73; O14 1.33 -3.31 2.12; Al(s) -1.21 0.24 0.35; Al(s) 1.66 -2.50 0.53; Al(s) 2.01 0.52 0.21; Al(s) -1.60 -3.00 0.27; Al(s) -0.85 -5.99 0.39"}}, "notes_on_the_results": {"doubts": ["acac* moves an atom of the slab by 0.8 Å, so it doesn't simply lie on the face as that was cut.", "The top moves an atom of the slab by 0.81 Å, so it doesn't simply lie on the face as that was cut."]}, "run_times": ["a search for a fragment's poses with the learned potential PET-MAD (102 atoms): 825 s on 16 vCPUs (AMD EPYC).", "a search for a step's saddles with the learned potential PET-MAD (102 atoms): 1,629 s on 16 vCPUs (AMD EPYC).", "rev-vdW-DF2 search for a saddle and its ends in our DFT code, with the learned potential PET-MAD choosing the steps (102 atoms): 988 s on 16 vCPUs (AMD EPYC).", "rev-vdW-DF2 relaxation of a slab in our DFT code (88 atoms): 45 s on 16 vCPUs (AMD EPYC).", "rev-vdW-DF2 single point on a slab in our DFT code, with a search for lower electronic states, 3 runs (88 to 102 atoms): 29 to 331 s each on 16 vCPUs (AMD EPYC).", "r²SCAN+rVV10 single point on a slab in our DFT code, with a search for lower electronic states, 2 runs (88 to 102 atoms): 112 to 203 s each on 16 vCPUs (AMD EPYC).", "optB88-vdW single point on a slab in our DFT code, with a search for lower electronic states, 2 runs (88 to 102 atoms): 32 to 66 s each on 16 vCPUs (AMD EPYC).", "RPBE single point on a slab in our DFT code, with a search for lower electronic states, 2 runs (88 to 102 atoms): 34 to 57 s each on 16 vCPUs (AMD EPYC).", "searches for saddles and their ends with a learned potential, and not DFT (102 atoms): 15 s on one shared H100.", "rev-vdW-DF2 force constants of an adsorbate by finite differences in our DFT code, 3 runs (102 atoms): 814 to 1,153 s each on 16 vCPUs (AMD EPYC)."]}